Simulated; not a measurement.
{"material": "amorphous La₂O₃", "defect": "Rh in place of La", "method": "These results are calculated by density functional theory, in the hybrid HSE06 unless a key names another functional. The film is modelled by 6 periodic cells, with no surface, which were chosen from 9 for a low energy and a wide gap. First the learned potential PET-MAD-S 1.6 quenched them from the melt at about 400 K/ps, with springs to keep hot anions from pairing. r²SCAN then aged each by keeping whichever of over 100 local disturbances lowered it, and r²SCAN+rVV10 relaxed it to zero stress. Plain r²SCAN then relaxed its atoms once more. Each site is a random La atom of a cell. The film only relaxes about the defect, and isn't melted or annealed with it, so an impurity that was there during growth may be bonded otherwise. Our plane-wave PAW DFT code relaxed each charge at fixed volume and spin, first in r²SCAN (500 eV) from distorted starts and from the neighbouring charges' structures, and then in HSE06 (450 eV) from the best of those, at Γ. Spin–orbit coupling and zero-point motion are left out. Charged cells have Kumagai and Oba's correction, and vertical levels that of Gake et al., both in our own code, with the film's dielectric constants from perturbation theory in r²SCAN, at Γ in one to three of its cells.", "known_error": "In our tests, mostly on vacancies, H and main-group guests in oxides and nitrides, a site's thermodynamic level in HSE06 moved by 0.05 eV in VASP at the same structures (root mean square), by 0.2 in a cell four times as large, and by 0.2 with 60% more starts, which moved a mean of six sites by 0.1. Most hardly moved, and a few by 1 eV or more. Those starts moved HSE06's vertical levels by 0.4 eV, and formation energies in both HSE06 and r²SCAN by 0.2, apart from two sites in Si₃N₄. Where we compared them, HSE06's gaps of such cells lay from about 1.5 eV under measured ones (SiO₂ and AlN) to about 1 over (Nb₂O₅), so whether a level near an edge is in a real film's gap isn't settled.", "check_against_measurements": "In HSE06, eleven vertical levels in amorphous oxides were 0.9 eV from measured absorption, photoemission and detrapping energies (root mean square), which misses our bar of 0.6, though an absorption also has the attraction that these leave out. The error in a change was 1.2 eV, against 2.1 for predicting none. HSE06's thermodynamic levels in two silicate glasses failed against redox potentials in melts: under 80% of pairs were in order, and changes were worse than predicting none. A melt compensates each charge and these cells don't, and the errors follow the defect's charge, by about 1 eV for each unit.", "definitions": "A level is the Fermi level at which two relaxed charges are equal in energy, whatever barrier lies between them. A vertical level keeps the atoms of its first charge, and has no attraction between electron and hole. Each method's edges are its own highest filled and lowest empty levels of the same cell with nothing added. They can be tail states, and they and the film's own traps can lie on the miscoordinated atoms that a fast quench leaves. U is the level at which a charge gains an electron less that at which it loses one. It is given only at sites where every carrier is on or beside the defect, and the spin on the Rh changes in both steps with no bond between anions made or broken, so its mean needn't be the difference of the mean levels. A carrier counts as spread if under about half of it lies in a sphere of 15 atoms' volume. So small a cell can't hold a shallow, hydrogen-like state. A state with no unpaired electron is spin-restricted. Each method has its own state of each charge, which is the lowest that it found, except that one with a spread carrier has to be 0.7 eV lower to count, and one with a carrier trapped elsewhere 0.5 eV. Charges that weren't tried can be lower, as the film itself can trap further carriers. A bond is any contact within 0.45 Å of the covalent radii's sum that no third atom bridges at over 80°. Formation energies have the Fermi level at the method's own valence edge, and exchange atoms with fcc Rh and double hcp La. They leave out what the glass itself gained, where undoing the defect shows a gain. If the Rh held all the change, its formal valence would be the charge plus 3. An atom's spin or share is that in its Voronoi cell.", "charges_tried": ["+1", "0", "−1", "−2"], "site": "1 of 6", "place_angstrom": [8.68, 6.9, 11.78], "bonds_of_the_La_that_was_there_in_r2scan": "O at 2.35, O at 2.40, O at 2.42, O at 2.46, O at 2.53, O at 2.57, O at 3.17 Å", "the_host_cells_atoms_by_number_of_bonds_in_r2scan": {"La": {"5": 2, "6": 22, "7": 17, "8": 1}, "O": {"3": 2, "4": 44, "5": 15, "6": 2}}, "structure_before_relaxing_made_from_the_r2scan_host": {"lattice_angstrom": [[12.027, 0.23, 0.23], [0.225, 12.414, -0.317], [0.245, -0.328, 12.133]], "positions_angstrom": {"La1": [8.21, 11.82, 6.51], "La2": [6.06, 0.1, 10.28], "La3": [2.31, 11.12, 9.7], "La4": [4.23, 10.18, 3.52], "La5": [5.82, 3.58, 11.82], "La6": [10.24, 11.91, 10.28], "La7": [8.06, 4.83, 2.61], "La8": [2.68, 5.59, 10.48], "La9": [1.64, 2.22, 10.28], "La10": [10.46, 7.85, 5.32], "La11": [8.44, 8.94, 8.68], "La12": [3.69, 0.41, 1.14], "La13": [6.08, 7.59, 5.55], "La14": [1.89, 1.33, 4.78], "La15": [4.69, 2.47, 7.89], "La16": [1.86, 6.72, 3.96], "La17": [10.92, 2.04, 8.06], "La18": [7.89, 3.05, 5.91], "La19": [10.48, 9.98, 0.78], "La20": [12.02, 8.44, 9.94], "La21": [5.65, 0.74, 4.33], "La22": [10.21, 0.74, 4.25], "La23": [6.44, 10.21, 0.36], "La24": [6.69, 5.4, 8.74], "La25": [4.8, 11.11, 6.89], "La26": [12.77, 10.44, 3.64], "La27": [10.15, 3.08, 11.61], "La28": [5.02, 7.0, 1.94], "La29": [11.16, 4.2, 4.68], "La30": [8.05, 9.98, 3.64], "La31": [2.45, 8.18, 7.1], "La32": [12.13, 0.87, 1.32], "La33": [2.09, 3.74, 1.67], "La34": [11.43, 6.48, 1.63], "La35": [10.75, 5.68, 8.29], "La36": [7.64, 1.15, 1.41], "La37": [1.79, 4.49, 6.97], "La38": [4.96, 8.41, 9.93], "La39": [-0.36, 10.62, 6.63], "La40": [4.68, 4.27, 4.52], "La41": [2.13, 8.89, 0.52], "O42": [6.67, 15.31, 3.55], "O43": [10.18, 0.83, 12.66], "O44": [6.18, 3.08, 9.66], "O45": [8.02, 11.68, 11.45], "O46": [12.71, 5.19, 3.24], "O47": [3.74, 9.72, 8.36], "O48": [10.08, 10.51, 5.04], "O49": [8.19, 8.41, 5.53], "O50": [3.61, -0.27, 5.23], "O51": [4.93, 5.98, 10.16], "O52": [11.24, 11.61, 2.31], "O53": [4.13, 9.05, 5.65], "O54": [0.99, 9.72, 8.24], "O55": [7.79, 3.27, 0.75], "O56": [0.81, 8.76, 5.38], "O57": [8.37, 9.17, 1.33], "O58": [9.26, 3.05, 3.93], "O59": [9.66, 4.15, 6.99], "O60": [2.84, 3.67, 8.86], "O61": [6.36, 1.2, 6.61], "O62": [0.34, 0.31, 9.21], "O63": [3.15, 6.08, 5.79], "O64": [12.26, -0.14, 5.5], "O65": [0.18, 1.83, 3.12], "O66": [6.65, 5.93, 0.74], "O67": [6.82, 10.91, 8.23], "O68": [5.76, 1.3, 12.34], "O69": [12.46, 2.97, 6.36], "O70": [11.65, 3.73, 9.54], "O71": [9.92, 6.11, 3.69], "O72": [10.47, 8.05, 7.76], "O73": [12.19, 3.25, 0.33], "O74": [6.25, 5.93, 3.83], "O75": [5.4, -0.7, 2.39], "O76": [9.75, 11.13, 8.1], "O77": [3.37, 2.08, 2.91], "O78": [2.57, 8.07, 10.4], "O79": [2.37, 11.26, 1.96], "O80": [3.37, 2.91, 5.96], "O81": [1.17, 6.3, 8.57], "O82": [11.95, 6.03, 6.03], "O83": [6.0, 8.74, 3.21], "O84": [3.52, 5.35, 2.78], "O85": [7.18, 8.46, 10.69], "O86": [1.92, 6.2, 12.65], "O87": [3.96, 0.41, 8.9], "O88": [8.23, 12.45, 3.33], "O89": [9.57, 5.42, 0.74], "O90": [2.79, 8.46, 2.81], "O91": [9.47, 1.61, 9.86], "O92": [2.41, 12.83, 11.41], "O93": [6.44, 10.93, 5.06], "O94": [6.06, 4.38, 6.74], "O95": [6.32, 7.57, 7.95], "O96": [8.83, 6.16, 9.56], "O97": [11.71, 8.67, 2.54], "O98": [3.4, 3.55, 11.76], "O99": [4.47, 8.76, 0.38], "O100": [9.95, 9.49, 10.46], "O101": [0.57, 10.22, 11.31], "O102": [11.13, 7.52, 11.95], "O103": [4.73, -1.43, 11.38], "O104": [9.4, 1.2, 6.42], "Rh105": [8.68, 6.9, 11.78]}}, "gap_in_hse06_ev": 4.92, "gap_in_r2scan_ev": 3.86, "levels": [{"charges": "+1/0", "above_valence_edge_in_hse06_ev": 1.41, "below_conduction_edge_in_hse06_ev": 3.51, "above_valence_edge_in_r2scan_ev": 0.94}, {"charges": "0/−1", "above_valence_edge_in_hse06_ev": 2.16, "below_conduction_edge_in_hse06_ev": 2.76, "above_valence_edge_in_r2scan_ev": 1.6}, {"charges": "−1/−2", "above_valence_edge_in_hse06_ev": 3.09, "below_conduction_edge_in_hse06_ev": 1.83, "above_valence_edge_in_r2scan_ev": 2.34}], "vertical_levels": [{"from_charge": "+1", "to_charge": "0", "above_valence_edge_in_hse06_ev": 2.39, "below_conduction_edge_in_hse06_ev": 2.53}, {"from_charge": "0", "to_charge": "+1", "above_valence_edge_in_hse06_ev": 0.48, "below_conduction_edge_in_hse06_ev": 4.45}, {"from_charge": "0", "to_charge": "−1", "above_valence_edge_in_hse06_ev": 3.2, "below_conduction_edge_in_hse06_ev": 1.72}, {"from_charge": "−1", "to_charge": "0", "above_valence_edge_in_hse06_ev": 1.13, "below_conduction_edge_in_hse06_ev": 3.79}, {"from_charge": "−1", "to_charge": "−2", "above_valence_edge_in_hse06_ev": 4.15, "below_conduction_edge_in_hse06_ev": 0.77}, {"from_charge": "−2", "to_charge": "−1", "above_valence_edge_in_hse06_ev": 1.94, "below_conduction_edge_in_hse06_ev": 2.98}], "u_by_charge_in_hse06_ev": {"0": 0.75, "−1": 0.94}, "states_in_hse06": [{"charge": "+1", "unpaired_electrons": 3, "carriers": "on or beside the defect", "lowest_of_the_charges_tried_at_fermi_levels": "below 1.41 eV", "formation_energy_in_r2scan_ev": 6.95, "correction_included_in_hse06_ev": 0.01, "bonds_of_the_added_Rh": "O at 1.88, O at 1.88, O at 1.93, O at 1.93 Å", "atoms_with_most_spin": [{"atom": "Rh105", "spin": 1.8}, {"atom": "O85", "spin": 0.33, "from_the_added_atom_angstrom": 1.9, "bonds": "Rh at 1.88, La at 2.57, La at 2.58, La at 2.72 Å"}, {"atom": "O89", "spin": 0.31, "from_the_added_atom_angstrom": 1.9, "bonds": "Rh at 1.88, La at 2.54, La at 2.55, La at 3.03 Å"}, {"atom": "O66", "spin": 0.26, "from_the_added_atom_angstrom": 1.9, "bonds": "Rh at 1.93, La at 2.42, La at 2.70, La at 2.73 Å"}], "other_minima": [{"uncorrected_energy_over_this_in_hse06_ev": 0.13, "unpaired_electrons": 1}], "unpaired_electrons_tried_in_either_method": [1, 3, 5], "starts": {"HSE06": 2, "r²SCAN": 18}, "largest_force_ev_per_angstrom": 0.038, "relaxed_positions_of_atoms_that_moved_over_0.15_angstrom": {"La2": [6.09, -0.13, 10.39], "La6": [10.54, 12.01, 10.12], "La19": [10.14, 10.31, 0.54], "La23": [6.38, 9.99, 0.61], "La26": [12.64, 10.39, 3.59], "La34": [11.28, 6.67, 1.6], "O45": [8.03, 11.43, 11.63], "O46": [12.56, 5.27, 3.08], "O49": [8.19, 8.32, 5.39], "O51": [4.82, 6.09, 9.93], "O56": [0.93, 8.86, 5.46], "O57": [8.41, 9.38, 1.57], "O66": [6.69, 6.06, 0.66], "O71": [9.79, 5.98, 3.5], "O77": [3.18, 2.02, 2.78], "O83": [5.93, 8.81, 3.09], "O85": [7.27, 7.92, 10.95], "O86": [1.84, 6.06, 12.61], "O89": [9.37, 5.77, 0.2], "O95": [6.48, 7.62, 7.99], "O96": [8.93, 6.25, 9.74], "O97": [11.79, 8.22, 3.24], "O99": [4.43, 8.57, 0.32], "O101": [0.42, 10.77, 11.11], "O102": [11.87, 8.27, 12.39], "O103": [4.8, -1.61, 11.46], "Rh105": [8.22, 6.41, 11.53]}}, {"charge": "0", "unpaired_electrons": 2, "carriers": "on or beside the defect", "lowest_of_the_charges_tried_at_fermi_levels": "above 1.41 eV and below 2.16 eV", "formation_energy_in_r2scan_ev": 7.89, "bonds_of_the_added_Rh": "O at 1.96, O at 1.96, O at 2.00, O at 2.01 Å", "atoms_with_most_spin": [{"atom": "Rh105", "spin": 1.43}, {"atom": "O66", "spin": 0.19, "from_the_added_atom_angstrom": 2.0, "bonds": "Rh at 1.96, La at 2.38, La at 2.62, La at 2.65 Å"}, {"atom": "O89", "spin": 0.14, "from_the_added_atom_angstrom": 2.0, "bonds": "Rh at 1.96, La at 2.46, La at 2.47, La at 2.94 Å"}, {"atom": "O85", "spin": 0.12, "from_the_added_atom_angstrom": 2.0, "bonds": "Rh at 2.00, La at 2.48, La at 2.50, La at 2.55 Å"}], "other_minima": [{"uncorrected_energy_over_this_in_hse06_ev": 0.4, "unpaired_electrons": 0}], "unpaired_electrons_tried_in_either_method": [0, 2, 4], "starts": {"HSE06": 2, "r²SCAN": 18}, "largest_force_ev_per_angstrom": 0.022, "relaxed_positions_of_atoms_that_moved_over_0.15_angstrom": {"La2": [6.1, -0.14, 10.38], "La6": [10.55, 12.02, 10.14], "La11": [8.53, 8.86, 8.83], "La19": [10.17, 10.3, 0.54], "La23": [6.41, 9.93, 0.56], "La34": [11.25, 6.66, 1.59], "O45": [8.04, 11.42, 11.61], "O46": [12.54, 5.25, 3.07], "O49": [8.2, 8.3, 5.36], "O51": [4.83, 6.06, 9.94], "O56": [0.92, 8.84, 5.47], "O57": [8.43, 9.38, 1.57], "O71": [9.79, 5.98, 3.52], "O77": [3.16, 2.01, 2.78], "O83": [5.93, 8.79, 3.07], "O85": [7.24, 8.01, 10.86], "O86": [1.85, 6.06, 12.61], "O89": [9.4, 5.72, 0.26], "O96": [8.91, 6.3, 9.71], "O97": [11.76, 8.23, 3.24], "O99": [4.42, 8.57, 0.33], "O100": [10.1, 9.54, 10.4], "O101": [0.45, 10.76, 11.13], "O102": [11.88, 8.25, 12.37], "O103": [4.78, -1.6, 11.45], "Rh105": [8.18, 6.4, 11.57]}}, {"charge": "−1", "unpaired_electrons": 1, "carriers": "on or beside the defect", "lowest_of_the_charges_tried_at_fermi_levels": "above 2.16 eV and below 3.09 eV", "formation_energy_in_r2scan_ev": 9.49, "correction_included_in_hse06_ev": 0.12, "bonds_of_the_added_Rh": "O at 2.03, O at 2.05, O at 2.10, O at 2.13 Å", "atoms_with_most_spin": [{"atom": "Rh105", "spin": 0.84}], "other_minima": [{"uncorrected_energy_over_this_in_hse06_ev": 0.63, "unpaired_electrons": 3}], "unpaired_electrons_tried_in_either_method": [1, 3], "starts": {"HSE06": 2, "r²SCAN": 18}, "largest_force_ev_per_angstrom": 0.035, "relaxed_positions_of_atoms_that_moved_over_0.15_angstrom": {"La2": [6.09, -0.13, 10.37], "La6": [10.52, 12.03, 10.16], "La11": [8.52, 8.85, 8.87], "La19": [10.22, 10.27, 0.55], "La23": [6.45, 9.9, 0.5], "La34": [11.24, 6.64, 1.59], "La41": [2.05, 8.77, 0.54], "O42": [6.56, 15.32, 3.65], "O45": [8.05, 11.44, 11.56], "O46": [12.55, 5.24, 3.07], "O49": [8.21, 8.31, 5.34], "O51": [4.82, 6.06, 9.91], "O56": [0.91, 8.84, 5.47], "O57": [8.44, 9.42, 1.56], "O71": [9.82, 6.01, 3.56], "O77": [3.16, 2.0, 2.77], "O83": [5.96, 8.78, 3.07], "O85": [7.17, 8.09, 10.8], "O86": [1.88, 6.05, 12.63], "O89": [9.41, 5.59, 0.45], "O95": [6.47, 7.58, 7.92], "O96": [8.97, 6.35, 9.69], "O97": [11.76, 8.26, 3.23], "O99": [4.41, 8.57, 0.34], "O100": [10.12, 9.56, 10.4], "O101": [0.46, 10.76, 11.15], "O102": [11.88, 8.21, 12.34], "O103": [4.77, -1.59, 11.43], "Rh105": [8.2, 6.38, 11.56]}}, {"charge": "−2", "unpaired_electrons": 0, "carriers": "on or beside the defect", "lowest_of_the_charges_tried_at_fermi_levels": "above 3.09 eV", "formation_energy_in_r2scan_ev": 11.83, "correction_included_in_hse06_ev": 0.36, "bonds_of_the_added_Rh": "O at 2.14, O at 2.15, O at 2.16, O at 2.21 Å", "other_minima": [{"uncorrected_energy_over_this_in_hse06_ev": 0.09, "unpaired_electrons": 2}], "unpaired_electrons_tried_in_either_method": [0, 2, 4], "starts": {"HSE06": 2, "r²SCAN": 18}, "largest_force_ev_per_angstrom": 0.045, "relaxed_positions_of_atoms_that_moved_over_0.15_angstrom": {"La2": [6.04, -0.05, 10.29], "La5": [5.97, 3.46, 11.86], "La10": [10.49, 7.81, 5.14], "La11": [8.57, 8.82, 8.94], "La13": [6.23, 7.74, 5.62], "La23": [6.44, 9.9, 0.4], "La24": [6.84, 5.47, 8.89], "La30": [8.05, 10.18, 3.62], "La33": [2.15, 3.86, 1.58], "La34": [11.27, 6.47, 1.53], "La36": [7.68, 0.85, 1.33], "La40": [4.69, 4.46, 4.77], "La41": [2.08, 8.69, 0.52], "O42": [6.56, 15.44, 3.72], "O45": [8.07, 11.64, 11.21], "O46": [12.6, 5.22, 3.08], "O48": [10.0, 10.7, 5.09], "O49": [8.29, 8.36, 5.21], "O51": [4.81, 6.07, 9.82], "O55": [7.83, 3.1, 0.89], "O57": [8.45, 10.31, 1.41], "O63": [3.01, 6.09, 5.85], "O66": [6.53, 5.77, 0.91], "O70": [11.75, 3.79, 9.43], "O71": [9.87, 6.01, 3.52], "O74": [6.22, 6.08, 3.94], "O77": [3.18, 1.98, 2.77], "O83": [6.08, 8.89, 2.78], "O84": [3.47, 5.32, 2.94], "O85": [7.13, 8.06, 10.79], "O86": [2.08, 6.01, 12.71], "O88": [8.16, 12.64, 3.48], "O89": [9.4, 5.49, 0.48], "O95": [6.57, 7.57, 7.9], "O96": [9.08, 6.45, 9.63], "O97": [11.62, 8.45, 2.93], "O99": [4.38, 8.54, 0.3], "O100": [10.13, 9.5, 10.54], "O101": [0.47, 10.62, 11.27], "O102": [11.97, 7.86, 12.14], "O103": [4.79, -1.59, 11.42], "Rh105": [8.12, 6.22, 11.53]}}]}